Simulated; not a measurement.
{"material": "Cu on N-terminated diamond(110)", "family": "contacts to diamond", "design": {"semiconductor": "diamond", "face": "(110)", "contact": "Cu", "termination": "N"}, "name": "Cu on N-terminated diamond(110)", "semiconductor": "diamond", "semiconductor_face": "(110)", "contact": "Cu", "contact_structure": "fcc", "contact_space_group": "Fm-3m", "spin": "none, so any magnetic order is left out", "terminating_element": "N", "segregated_element": null, "method": "Periodic cells of alternating semiconductor and contact, each with two interfaces and its own orientation of the contact, which takes the strain. The learned potential PET-MAD chose each cell's endings and arrangement. Our DFT code then relaxed all but the semiconductor's middle in r²SCAN (PAW, 480 eV). A barrier joins r²SCAN's Fermi level to the bulk's HSE06 band edges through the electrostatic potential in that middle, with spin–orbit coupling in the valence edge. It and the interface energy are means of the cell's two interfaces. The interface energy is against the bulk semiconductor and the strained contact, whose strain energy is the learned potential's, at the chemical potentials given, which are in the middle of any range that is left free, and against the pure element for any added atoms. That with no reservoir has each cell at the potentials that favour it least, of those that the two crystals allow. A relaxation has settled once its forces are under 0.12 eV/Å and the next step promises under 0.03 eV, or once they are under 0.35 eV/Å and two steps have gained under 0.03 eV.", "check_against_measurements": {"summary": "This method failed its comparison with measurements on such contacts. Against published hole barriers of 38 contacts on bare or terminated diamond, it was 0.62 eV off (root mean square), and 0.31 eV too high on average. The difference between two contacts or terminations was 0.66 eV off, which ties with the 0.67 eV of predicting none. Compounds and interface energies are unchecked. That comparison came before terminated faces were made to keep their order, and a rerun of most of those cases was no better. The calculated gap is 5.30 eV, against a measured 5.47 (as quoted by Baumann and Nemanich, Journal of Applied Physics 83, 2072, 1998). So these values are this method's, and aren't known to be a real contact's.", "properties": {}}, "notes": ["every interface is clean and at 0 K; the search lets the outer 3 to 4 Å of each crystal mix, which for a reactive metal can take up most or all of the contact, as that may be only 11 Å thick", "the search is short and can miss the lowest arrangement, and the barriers have no image lowering or band bending", "the k-mesh is shifted to leave out the zone's centre, so states at a band's very edge aren't sampled; a negative barrier means that the Fermi level lies in the band, and its size is rough", "VASP supplied the band edges' small steps from the k-mesh to the true extrema, and the spin–orbit shift", "each face has one terminating atom for each of its outer atoms, and the search favoured arrangements that keep that layer on it under the contact"], "caution": "Some of these results are doubtful; see the notes after them.", "electron_barrier_eV": 2.54, "hole_barrier_eV": 2.75, "hse06_band_gap_eV": 5.3, "interface_energy_J_per_m2": 6.87, "interface_energy_with_no_reservoir_J_per_m2": 6.87, "values_are": "means over the cells", "cells_without_a_result": 0, "barrier_standard_error_eV": 0.12, "barrier_standard_error_is": "from the 0.17 eV by which such a contact's cells usually scatter", "chemical_potentials_against_the_elements_eV": {"C": 0.0, "Cu": 0.0}, "cells": [{"contact_face": "(110)", "contact_strains_percent": [-0.4, -0.4], "area_angstrom2": 26.9, "formula": "C72Cu30N12", "electron_barrier_eV": 2.45, "hole_barrier_eV": 2.85, "interface_energy_J_per_m2": 6.7, "k_mesh": [6, 4, 1], "largest_force_eV_per_angstrom": 0.325, "relaxation_settled": true, "thickest_mixed_layer_angstrom": 0.0, "contact_atoms": 30, "contact_atoms_over_3.6_angstrom_from_the_semiconductors": 24, "structure_from_the_learned_potential": {"lattice_angstrom": [[2.518, 3.561, 0.0], [-5.035, 3.561, 0.0], [-0.05, 0.003, 31.015]], "species": ["Cu", "Cu", "Cu", "Cu", "Cu", "Cu", "Cu", "Cu", "Cu", "N", "N", "N", "N", "N", "N", "C", "C", "C", "C", "C", "C", "C", "C", "C", "C", "C", "C", "C", "C", "C", "C", "C", "C", "C", "C", "C", "C", "C", "C", "C", "C", "C", "C", "C", "C", "C", "C", "C", "C", "C", "C", "C", "C", "C", "C", "C", "C", "C", "C", "C", "C", "C", "C", "C", "C", "C", "C", "C", "C", "C", "C", "C", "C", "C", "C", "C", "C", "C", "C", "C", "C", "C", "C", "C", "C", "C", "C", "N", "N", "N", "N", "N", "N", "Cu", "Cu", "Cu", "Cu", "Cu", "Cu", "Cu", "Cu", "Cu", "Cu", "Cu", "Cu", "Cu", "Cu", "Cu", "Cu", "Cu", "Cu", "Cu", "Cu", "Cu"], "cartesian_positions_angstrom": [[-3.135, 5.784, -12.301], [-0.617, 5.784, -12.301], [-0.617, 2.224, -12.301], [-4.396, 4.005, -11.116], [-1.878, 4.005, -11.116], [0.64, 4.005, -11.116], [-3.136, 5.785, -9.761], [-0.618, 5.785, -9.762], [-0.618, 2.225, -9.762], [-1.009, 4.518, -8.149], [2.292, 3.49, -8.148], [-2.732, 3.487, -8.152], [-0.222, 3.487, -8.149], [-3.522, 4.517, -8.146], [-1.015, 0.959, -8.151], [-2.528, 2.684, -6.921], [-1.222, 5.326, -6.924], [-2.526, 6.242, -6.923], [-0.013, 2.681, -6.921], [-3.741, 5.33, -6.926], [-1.226, 1.764, -6.925], [0.009, 3.562, -5.663], [0.012, -0.0, -5.665], [-3.769, 4.454, -5.665], [-1.256, 4.454, -5.66], [-2.511, 3.559, -5.66], [1.268, 4.454, -5.659], [1.262, 1.78, -4.405], [-2.517, 6.23, -4.405], [-1.254, 1.784, -4.399], [0.006, 2.669, -4.403], [-1.258, 5.345, -4.401], [-2.514, 2.668, -4.402], [-2.518, 3.561, -3.147], [-1.259, 4.451, -3.147], [-2.518, 7.121, -3.147], [-3.777, 4.451, -3.147], [0.0, 3.561, -3.147], [-1.259, 0.89, -3.147], [-1.259, 5.341, -1.888], [-2.518, 2.67, -1.888], [-3.777, 5.341, -1.888], [-2.518, 6.231, -1.888], [-1.259, 1.78, -1.888], [0.0, 2.67, -1.888], [-2.518, 3.561, -0.629], [-1.259, 4.451, -0.629], [-2.518, 7.121, -0.629], [-3.777, 4.451, -0.629], [0.0, 3.561, -0.629], [1.259, 4.451, -0.629], [-1.259, 5.341, 0.629], [-2.518, 2.67, 0.629], [-3.777, 5.341, 0.629], [-2.518, 6.231, 0.629], [-1.259, 1.78, 0.629], [0.0, 2.67, 0.629], [-2.518, 3.561, 1.888], [-1.259, 4.451, 1.888], [-2.518, 7.121, 1.888], [-3.777, 4.451, 1.888], [0.0, 3.561, 1.888], [1.259, 4.451, 1.888], [-1.259, 5.341, 3.147], [-2.518, 2.67, 3.147], [-3.777, 5.341, 3.147], [-2.518, 6.231, 3.147], [-1.259, 1.78, 3.147], [0.0, 2.67, 3.147], [-3.776, 4.45, 4.402], [1.256, 4.451, 4.404], [-1.261, 4.454, 4.404], [-0.003, 0.004, 4.401], [-2.518, 3.563, 4.406], [-0.004, 3.563, 4.403], [-3.783, 5.34, 5.662], [-1.261, 5.344, 5.664], [-2.525, 6.232, 5.659], [-1.263, 1.779, 5.663], [-2.52, 2.669, 5.66], [-0.007, 2.672, 5.662], [-5.019, 3.546, 6.924], [-3.806, 4.463, 6.923], [-2.503, 3.548, 6.919], [0.017, 3.551, 6.921], [-1.289, 4.464, 6.923], [1.233, 4.466, 6.924], [-2.298, 6.301, 8.148], [0.225, 2.741, 8.144], [-2.297, 2.741, 8.144], [1.021, 1.712, 8.147], [-1.505, 5.272, 8.148], [-1.503, 1.712, 8.15], [0.617, 4.006, 9.76], [-4.419, 4.008, 9.76], [-1.901, 4.006, 9.76], [-3.164, 5.786, 11.113], [-0.647, 2.225, 11.113], [-0.647, 5.786, 11.113], [0.609, 4.005, 12.298], [-4.426, 4.005, 12.298], [-1.908, 4.005, 12.298], [-0.654, 5.786, 13.623], [-0.654, 2.225, 13.623], [-3.171, 5.786, 13.623], [-1.915, 4.006, 14.858], [0.602, 4.006, 14.858], [-4.433, 4.006, 14.858], [-0.66, 5.787, 16.155], [-0.66, 2.226, 16.155], [-3.177, 5.787, 16.155], [-1.921, 4.007, 17.389], [0.597, 4.007, 17.389], [-4.439, 4.007, 17.389]]}, "structure_relaxed_in_r2scan": {"lattice_angstrom": [[2.518, 3.561, 0.0], [-5.035, 3.561, 0.0], [-0.027, 0.013, 31.133]], "species": ["Cu", "Cu", "Cu", "Cu", "Cu", "Cu", "Cu", "Cu", "Cu", "N", "N", "N", "N", "N", "N", "C", "C", "C", "C", "C", "C", "C", "C", "C", "C", "C", "C", "C", "C", "C", "C", "C", "C", "C", "C", "C", "C", "C", "C", "C", "C", "C", "C", "C", "C", "C", "C", "C", "C", "C", "C", "C", "C", "C", "C", "C", "C", "C", "C", "C", "C", "C", "C", "C", "C", "C", "C", "C", "C", "C", "C", "C", "C", "C", "C", "C", "C", "C", "C", "C", "C", "C", "C", "C", "C", "C", "C", "N", "N", "N", "N", "N", "N", "Cu", "Cu", "Cu", "Cu", "Cu", "Cu", "Cu", "Cu", "Cu", "Cu", "Cu", "Cu", "Cu", "Cu", "Cu", "Cu", "Cu", "Cu", "Cu", "Cu", "Cu"], "cartesian_positions_angstrom": [[-3.15, 5.774, -12.365], [-0.632, 5.774, -12.365], [-0.632, 2.213, -12.365], [-4.409, 3.994, -11.164], [-1.891, 3.994, -11.164], [0.627, 3.994, -11.164], [-3.151, 5.774, -9.842], [-0.633, 5.773, -9.844], [-0.633, 2.214, -9.843], [-1.076, 4.488, -8.152], [2.317, 3.503, -8.161], [-2.714, 3.497, -8.155], [-0.203, 3.504, -8.155], [-3.577, 4.487, -8.157], [-1.065, 0.931, -8.151], [-2.546, 2.671, -6.921], [-1.24, 5.326, -6.924], [-2.546, 6.234, -6.93], [-0.028, 2.669, -6.928], [-3.756, 5.324, -6.932], [-1.24, 1.764, -6.923], [-0.001, 3.55, -5.663], [-0.002, -0.009, -5.664], [-3.78, 4.443, -5.667], [-1.263, 4.443, -5.661], [-2.518, 3.551, -5.659], [1.253, 4.443, -5.663], [1.256, 1.777, -4.41], [-2.52, 6.227, -4.402], [-1.262, 1.775, -4.407], [-0.004, 2.664, -4.4], [-1.264, 5.339, -4.406], [-2.52, 2.663, -4.399], [-2.518, 3.561, -3.147], [-1.259, 4.451, -3.147], [-2.518, 7.121, -3.147], [-3.777, 4.451, -3.147], [0.0, 3.561, -3.147], [-1.259, 0.89, -3.147], [-1.259, 5.341, -1.888], [-2.518, 2.67, -1.888], [-3.777, 5.341, -1.888], [-2.518, 6.231, -1.888], [-1.259, 1.78, -1.888], [0.0, 2.67, -1.888], [-2.518, 3.561, -0.629], [-1.259, 4.451, -0.629], [-2.518, 7.121, -0.629], [-3.777, 4.451, -0.629], [0.0, 3.561, -0.629], [1.259, 4.451, -0.629], [-1.259, 5.341, 0.629], [-2.518, 2.67, 0.629], [-3.777, 5.341, 0.629], [-2.518, 6.231, 0.629], [-1.259, 1.78, 0.629], [0.0, 2.67, 0.629], [-2.518, 3.561, 1.888], [-1.259, 4.451, 1.888], [-2.518, 7.121, 1.888], [-3.777, 4.451, 1.888], [0.0, 3.561, 1.888], [1.259, 4.451, 1.888], [-1.259, 5.341, 3.147], [-2.518, 2.67, 3.147], [-3.777, 5.341, 3.147], [-2.518, 6.231, 3.147], [-1.259, 1.78, 3.147], [0.0, 2.67, 3.147], [-3.778, 4.451, 4.407], [1.258, 4.453, 4.404], [-1.262, 4.452, 4.407], [-0.002, 0.001, 4.406], [-2.52, 3.56, 4.407], [-0.002, 3.564, 4.406], [-3.772, 5.341, 5.665], [-1.259, 5.341, 5.669], [-2.52, 6.23, 5.664], [-1.258, 1.781, 5.665], [-2.523, 2.668, 5.666], [-0.001, 2.666, 5.661], [-5.011, 3.549, 6.928], [-3.799, 4.457, 6.924], [-2.493, 3.545, 6.93], [0.023, 3.547, 6.927], [-1.284, 4.456, 6.93], [1.233, 4.46, 6.926], [-2.332, 6.272, 8.157], [0.186, 2.716, 8.156], [-2.31, 2.713, 8.156], [1.053, 1.734, 8.15], [-1.456, 5.294, 8.153], [-1.459, 1.723, 8.16], [0.618, 4.0, 9.834], [-4.417, 4.003, 9.837], [-1.898, 4.005, 9.833], [-3.162, 5.784, 11.157], [-0.645, 2.224, 11.156], [-0.644, 5.784, 11.156], [0.61, 4.005, 12.355], [-4.425, 4.005, 12.357], [-1.907, 4.005, 12.355], [-0.652, 5.786, 13.676], [-0.652, 2.225, 13.676], [-3.17, 5.786, 13.677], [-1.914, 4.006, 14.894], [0.604, 4.006, 14.894], [-4.432, 4.006, 14.895], [-0.658, 5.787, 16.227], [-0.658, 2.226, 16.227], [-3.175, 5.787, 16.227], [-1.917, 4.007, 17.446], [0.6, 4.007, 17.446], [-4.435, 4.007, 17.446]]}}, {"contact_face": "(110)", "contact_strains_percent": [-0.4, -0.4], "area_angstrom2": 26.9, "formula": "C78Cu30N12", "electron_barrier_eV": 2.63, "hole_barrier_eV": 2.66, "interface_energy_J_per_m2": 7.03, "k_mesh": [6, 4, 1], "largest_force_eV_per_angstrom": 0.666, "relaxation_settled": false, "thickest_mixed_layer_angstrom": 0.0, "contact_atoms": 30, "contact_atoms_over_3.6_angstrom_from_the_semiconductors": 24, "structure_from_the_learned_potential": {"lattice_angstrom": [[2.518, 3.561, 0.0], [-5.035, 3.561, 0.0], [-0.538, 2.843, 33.219]], "species": ["Cu", "Cu", "Cu", "Cu", "Cu", "Cu", "Cu", "Cu", "Cu", "N", "N", "N", "N", "N", "N", "C", "C", "C", "C", "C", "C", "C", "C", "C", "C", "C", "C", "C", "C", "C", "C", "C", "C", "C", "C", "C", "C", "C", "C", "C", "C", "C", "C", "C", "C", "C", "C", "C", "C", "C", "C", "C", "C", "C", "C", "C", "C", "C", "C", "C", "C", "C", "C", "C", "C", "C", "C", "C", "C", "C", "C", "C", "C", "C", "C", "C", "C", "C", "C", "C", "C", "C", "C", "C", "C", "C", "C", "C", "C", "C", "C", "C", "C", "N", "N", "N", "N", "N", "N", "Cu", "Cu", "Cu", "Cu", "Cu", "Cu", "Cu", "Cu", "Cu", "Cu", "Cu", "Cu", "Cu", "Cu", "Cu", "Cu", "Cu", "Cu", "Cu", "Cu", "Cu"], "cartesian_positions_angstrom": [[-1.019, 5.214, -14.05], [-0.175, 2.858, -14.048], [-4.373, 4.036, -14.048], [-3.115, 5.818, -12.826], [-2.29, 3.423, -12.815], [-1.423, 1.087, -12.814], [-1.066, 5.18, -11.593], [-0.133, 2.891, -11.59], [-4.371, 4.039, -11.562], [-1.252, 5.354, -9.397], [-0.009, 2.668, -9.405], [-2.513, 6.258, -9.395], [-3.778, 5.329, -9.391], [-2.503, 2.69, -9.375], [-1.271, 1.763, -9.374], [-0.0, 3.56, -8.202], [-1.256, 4.455, -8.199], [-2.511, 3.562, -8.186], [-3.774, 4.459, -8.188], [-2.517, 7.118, -8.186], [-1.262, 0.893, -8.185], [-0.0, 2.672, -6.93], [1.261, 1.78, -6.922], [-1.254, 5.342, -6.931], [-2.515, 2.676, -6.923], [-1.258, 1.776, -6.925], [-2.514, 6.233, -6.924], [-1.261, 4.452, -5.668], [-0.002, 3.569, -5.667], [-3.774, 4.448, -5.665], [-2.516, 3.563, -5.662], [-1.258, 0.889, -5.664], [0.002, 0.006, -5.665], [1.259, 1.782, -4.41], [-2.519, 2.674, -4.404], [-1.258, 5.34, -4.405], [-0.002, 2.675, -4.409], [-1.259, 1.78, -4.404], [-2.516, 6.236, -4.408], [-2.518, 3.561, -3.147], [-1.259, 4.451, -3.147], [-2.518, 7.121, -3.147], [-3.777, 4.451, -3.147], [0.0, 3.561, -3.147], [-1.259, 0.89, -3.147], [-1.259, 5.341, -1.888], [-2.518, 2.67, -1.888], [-3.777, 5.341, -1.888], [-2.518, 6.231, -1.888], [-1.259, 1.78, -1.888], [0.0, 2.67, -1.888], [-2.518, 3.561, -0.629], [-1.259, 4.451, -0.629], [-2.518, 7.121, -0.629], [-3.777, 4.451, -0.629], [0.0, 3.561, -0.629], [1.259, 4.451, -0.629], [-1.259, 5.341, 0.629], [-2.518, 2.67, 0.629], [-3.777, 5.341, 0.629], [-2.518, 6.231, 0.629], [-1.259, 1.78, 0.629], [0.0, 2.67, 0.629], [-2.518, 3.561, 1.888], [-1.259, 4.451, 1.888], [-2.518, 7.121, 1.888], [-3.777, 4.451, 1.888], [0.0, 3.561, 1.888], [1.259, 4.451, 1.888], [-1.259, 5.341, 3.147], [-2.518, 2.67, 3.147], [-3.777, 5.341, 3.147], [-2.518, 6.231, 3.147], [-1.259, 1.78, 3.147], [0.0, 2.67, 3.147], [0.002, 3.565, 4.395], [-3.776, 4.44, 4.394], [-2.515, 3.559, 4.405], [1.261, 4.451, 4.407], [-5.039, 3.563, 4.402], [-1.259, 4.447, 4.4], [0.003, 2.678, 5.66], [-3.775, 5.332, 5.655], [-2.516, 2.677, 5.669], [-1.259, 1.784, 5.671], [-1.259, 5.341, 5.662], [-2.518, 6.234, 5.665], [-3.785, 4.452, 6.923], [-2.518, 3.565, 6.93], [0.006, 3.561, 6.926], [1.265, 4.452, 6.941], [-1.252, 4.459, 6.927], [-2.519, 7.116, 6.94], [-3.794, 5.325, 8.114], [0.015, 2.699, 8.12], [-2.514, 2.696, 8.134], [-1.262, 5.326, 8.132], [-1.249, 1.794, 8.138], [-2.524, 6.22, 8.136], [-1.982, 3.906, 10.299], [-1.17, 1.499, 10.323], [-2.765, 6.327, 10.348], [0.113, 3.302, 11.551], [-4.056, 4.525, 11.556], [-0.713, 5.684, 11.563], [-1.973, 3.91, 12.788], [-1.134, 1.53, 12.786], [-2.808, 6.294, 12.796], [-0.713, 5.692, 14.095], [-4.068, 4.507, 14.095], [0.123, 3.316, 14.092], [-2.813, 6.287, 15.334], [-1.134, 1.536, 15.331], [-1.972, 3.912, 15.332], [0.124, 3.318, 16.627], [-0.714, 5.694, 16.628], [-4.071, 4.504, 16.628], [-1.97, 3.915, 17.866], [-2.815, 6.284, 17.866], [-1.134, 1.538, 17.862]]}, "structure_relaxed_in_r2scan": {"lattice_angstrom": [[2.518, 3.561, 0.0], [-5.035, 3.561, 0.0], [-0.581, 2.787, 32.845]], "species": ["Cu", "Cu", "Cu", "Cu", "Cu", "Cu", "Cu", "Cu", "Cu", "N", "N", "N", "N", "N", "N", "C", "C", "C", "C", "C", "C", "C", "C", "C", "C", "C", "C", "C", "C", "C", "C", "C", "C", "C", "C", "C", "C", "C", "C", "C", "C", "C", "C", "C", "C", "C", "C", "C", "C", "C", "C", "C", "C", "C", "C", "C", "C", "C", "C", "C", "C", "C", "C", "C", "C", "C", "C", "C", "C", "C", "C", "C", "C", "C", "C", "C", "C", "C", "C", "C", "C", "C", "C", "C", "C", "C", "C", "C", "C", "C", "C", "C", "C", "N", "N", "N", "N", "N", "N", "Cu", "Cu", "Cu", "Cu", "Cu", "Cu", "Cu", "Cu", "Cu", "Cu", "Cu", "Cu", "Cu", "Cu", "Cu", "Cu", "Cu", "Cu", "Cu", "Cu", "Cu"], "cartesian_positions_angstrom": [[-0.995, 5.239, -13.861], [-0.154, 2.885, -13.863], [-4.352, 4.063, -13.813], [-3.091, 5.846, -12.621], [-2.281, 3.453, -12.626], [-1.388, 1.111, -12.627], [-1.014, 5.197, -11.426], [-0.138, 2.931, -11.432], [-4.348, 4.067, -11.246], [-1.439, 5.334, -9.42], [0.161, 2.675, -9.418], [-2.351, 6.266, -9.411], [-3.968, 5.265, -9.426], [-2.331, 2.713, -9.396], [-1.426, 1.755, -9.381], [0.017, 3.557, -8.21], [-1.288, 4.46, -8.211], [-2.51, 3.549, -8.188], [-3.804, 4.448, -8.193], [-2.507, 7.106, -8.196], [-1.27, 0.898, -8.183], [-0.006, 2.671, -6.935], [1.253, 1.776, -6.932], [-1.254, 5.341, -6.936], [-2.516, 2.672, -6.926], [-1.262, 1.775, -6.919], [-2.521, 6.224, -6.938], [-1.263, 4.446, -5.676], [-0.001, 3.566, -5.673], [-3.776, 4.443, -5.668], [-2.517, 3.557, -5.673], [-1.258, 0.889, -5.664], [-0.004, -0.004, -5.677], [1.262, 1.78, -4.41], [-2.516, 2.677, -4.41], [-1.252, 5.336, -4.414], [0.002, 2.673, -4.412], [-1.258, 1.779, -4.407], [-2.51, 6.233, -4.412], [-2.518, 3.561, -3.147], [-1.259, 4.451, -3.147], [-2.518, 7.121, -3.147], [-3.777, 4.451, -3.147], [0.0, 3.561, -3.147], [-1.259, 0.89, -3.147], [-1.259, 5.341, -1.888], [-2.518, 2.67, -1.888], [-3.777, 5.341, -1.888], [-2.518, 6.231, -1.888], [-1.259, 1.78, -1.888], [0.0, 2.67, -1.888], [-2.518, 3.561, -0.629], [-1.259, 4.451, -0.629], [-2.518, 7.121, -0.629], [-3.777, 4.451, -0.629], [0.0, 3.561, -0.629], [1.259, 4.451, -0.629], [-1.259, 5.341, 0.629], [-2.518, 2.67, 0.629], [-3.777, 5.341, 0.629], [-2.518, 6.231, 0.629], [-1.259, 1.78, 0.629], [0.0, 2.67, 0.629], [-2.518, 3.561, 1.888], [-1.259, 4.451, 1.888], [-2.518, 7.121, 1.888], [-3.777, 4.451, 1.888], [0.0, 3.561, 1.888], [1.259, 4.451, 1.888], [-1.259, 5.341, 3.147], [-2.518, 2.67, 3.147], [-3.777, 5.341, 3.147], [-2.518, 6.231, 3.147], [-1.259, 1.78, 3.147], [0.0, 2.67, 3.147], [0.002, 3.552, 4.409], [-3.786, 4.458, 4.41], [-2.526, 3.57, 4.402], [1.262, 4.439, 4.404], [-5.031, 3.554, 4.414], [-1.253, 4.445, 4.405], [0.003, 2.667, 5.663], [-3.772, 5.338, 5.674], [-2.51, 2.675, 5.664], [-1.253, 1.777, 5.665], [-1.25, 5.349, 5.659], [-2.517, 6.231, 5.68], [-3.798, 4.444, 6.928], [-2.491, 3.556, 6.931], [0.015, 3.546, 6.929], [1.231, 4.467, 6.953], [-1.267, 4.466, 6.917], [-2.514, 7.106, 6.955], [-3.987, 5.296, 8.122], [0.153, 2.696, 8.138], [-2.316, 2.737, 8.16], [-1.432, 5.282, 8.151], [-1.386, 1.782, 8.171], [-2.342, 6.232, 8.159], [-1.997, 3.875, 9.976], [-1.171, 1.45, 10.179], [-2.822, 6.3, 10.162], [0.077, 3.27, 11.374], [-4.066, 4.486, 11.37], [-0.74, 5.654, 11.363], [-1.996, 3.877, 12.557], [-1.158, 1.496, 12.61], [-2.835, 6.262, 12.605], [-0.736, 5.661, 13.898], [-4.087, 4.475, 13.907], [0.096, 3.284, 13.914], [-2.834, 6.255, 15.137], [-1.158, 1.504, 15.142], [-1.994, 3.882, 15.128], [0.102, 3.286, 16.469], [-0.734, 5.665, 16.455], [-4.094, 4.474, 16.458], [-1.988, 3.885, 17.684], [-2.841, 6.254, 17.688], [-1.156, 1.507, 17.697]]}}], "notes_on_the_results": {"notes": ["the relaxation of cell 2 stopped before it had settled, so those values aren't a fully relaxed interface's"]}, "run_times": ["structure search with the learned potential PET-MAD, 3 runs (114 to 170 atoms): 572 to 1,002 s each on 16 vCPUs (AMD EPYC, Intel Xeon).", "r²SCAN relaxation in our DFT code, 2 runs (114 to 120 atoms): 128 to 364 s each on 16 vCPUs (Intel Xeon).", "r²SCAN single point in our DFT code, 2 runs (114 to 120 atoms): 260 to 331 s each on 16 vCPUs (Intel Xeon)."]}